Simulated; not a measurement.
{"formula": "Pd3Si", "space_group": "Pnma", "property": "relaxed structure and ground state", "method": {"name": "PBE", "program": "VASP 6.6.1", "in_general": "The crystal is relaxed with density functional theory in VASP, a plane-wave PAW code, using PBE, a GGA functional, with spin. DFT starts from a learned potential's guess (PET-MAD or PET-OMat) where that lies near the starting structure, and from the starting structure too where the guess goes far. A few collinear magnetic orders are tried wherever a moment survives, and the relaxation keeps the starting symmetry unless such an order lowers it. All this is at 0 K, for perfectly ordered crystals, without zero-point energy, spin–orbit coupling, a Hubbard U or long-range dispersion forces. VASP gives the energies, forces and stresses, and our own optimiser moves the atoms and the cell, with the stress corrected for the finite cutoff."}, "structure": {"cell": {"a": 5.874, "b": 7.624, "c": 5.307}, "sites": [["Pd", "4c", 0.0065, 0.25, 0.0985], ["Pd", "8d", 0.1786, 0.0522, 0.6758], ["Si", "4c", 0.3933, 0.25, 0.9673]], "relaxed_in": "PBE", "starting_structure": "a calculated one from the Materials Project", "before_relaxation": {"space_group": "Pnma", "cell": {"a": 5.823, "b": 7.556, "c": 5.292}, "sites": [["Pd", "4c", 0.0054, 0.25, 0.0965], ["Pd", "8d", 0.1783, 0.0521, 0.6769], ["Si", "4c", 0.394, 0.25, 0.9701]]}}, "values": {"volume_Å3_per_atom": 14.85, "density_g_per_cm3": 9.71, "formation_energy_eV_per_atom": -0.607, "band_gap_eV": 0.0, "magnetic_order": "none"}, "notes_on_the_results": {"notes": ["Relaxed Pd₃Si: space group Pnma, 16 atoms in the primitive cell, 14.85 Å³ per atom, 9.71 g/cm³", "Neighbours: Pd1 has 2 Si at 2.38 and 2.40 Å (123° apart) and 8 Pd at 2.82 to 2.98 Å. Pd2 has 3 Si (1 at 2.38, 1 at 2.50 and 1 at 2.59 Å) and 10 Pd at 2.82 to 3.04 Å. Si has 8 Pd at 2.38 to 2.59 Å. The shortest Si–Si distance is 3.73 Å.", "DFT ends in this structure both from the starting structure and from a learned potential's guess.", "Formation energy: −0.607 eV per atom, from fcc Pd (space group Fm-3m, ferromagnetic in PBE, unlike the real metal) and Si (space group Fd-3m).", "Magnetism: no moments. No lower state came from starting with parallel spins.", "Band gap (PBE): none, so it is a metal. Its electrons could fill whole bands, but these overlap the next by at least 0.71 eV. The density of states at the Fermi level, averaged over about 0.1 eV, is 0.22 per eV per atom."]}, "run_times": {"this_calculation": ["VASP, PBE single point, 6 runs (16 atoms): from 70 s to 18 min (both of those: 24 k-points, spin-polarised, light settings) on 32 vCPUs (AMD EPYC), summing to 26 min.", "The learned potential PET-OMat, finite-difference Hessian to precondition DFT's relaxation, 3 runs (16 atoms): 10 to 14 s each on 4 vCPUs (AMD EPYC), summing to 37 s.", "VASP, PBE relaxation, 3 runs (16 atoms): from 2.1 min (36 k-points, 2 steps) to 11 min (80 k-points, 9 steps) on 32 vCPUs (AMD EPYC), summing to 17 min.", "VASP, PBE single point with band energies (16 atoms, 200 k-points, bands at 463 k-points): 12 min on 32 vCPUs (AMD EPYC).", "Together these used 29 vCPU-hours."]}}